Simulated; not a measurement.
{"material": "amorphous Al₀.₆P₀.₄O₁.₁₆N₀.₅ on 4H-SiC", "family": "amorphous insulators on GaN and silicon carbide", "design": {"channel": "4H-SiC", "host": "Al", "guest": "P", "share": 0.4, "nitrogen": 0.3}, "what": "one periodic stack of amorphous Al₀.₆P₀.₄O₁.₁₆N₀.₅ and 4H-SiC(0001), with two interfaces", "formula": "Al27C120H24N25O60P18Si120", "method": "Quenched from the melt with the learned potential PET-MAD, and partly relaxed in r²SCAN with the channel's inner planes held. The barriers use this stack's line-up, HSE06 edges for the channel, and dielectric-dependent PBE0 edges for the vibrating glass. The channel is two mirrored halves, whose backs are capped with hydrogen and face each other across a gap.", "check_against_measurements": {"summary": "Barriers for holes were compared with 18 photoemission values from three groups, mostly of simple oxides on GaN. A change of insulator within one group's values was 0.63 eV off, against 1.03 eV for predicting no change, but among the metal oxides alone it was hardly better than predicting no change. Barriers for electrons failed the same check (1.6 eV off, no better than no change), and oxynitrides, the interface's own dipole and the other properties are unchecked.", "properties": {"barrier for holes": {"bar": "missed, with an error in a change of 0.63 eV, where 0.5 was allowed and predicting no change gives 1.03", "least_change_taken_as_resolved": "0.65 eV"}}, "failed": {"barrier for electrons": "an error in a change of 1.63 eV, against a bar of 0.50 and 1.60 for predicting no change"}}, "known_limit": "Against 12 measured cases on GaN and SiC, ten of this method's conduction edges were within about 0.8 eV, as often high as low. MgO's was about 3 eV too low, and that of an oxide of Al and Ti 1.5 eV too high. So a change in the barrier for electrons between insulators was no better than predicting none.", "caveats": ["By our own rule, a cell is partly crystallised if its cations' strongest Bragg peak is over half a perfect crystal's. Glassy ones have 0.15 to 0.4 of it, and some lie between.", "The hybrid's gaps of these glasses can miss those of real films by about 2 eV either way. Silica's is 9.9 eV against a measured 8.9 (Afanas'ev and Stesmans, 2000), and MgO's barriers on GaN are 2.3 eV for holes and 0.1 for electrons, against a measured 1.2 and 2.8 (Supardan and colleagues, 2019)."], "against_photoemission": "This very pair wasn't compared. In the check's Al₂O₃ on 4H-SiC, the insulator's conduction edge over the channel's valence edge is 0.82 eV below one group's measured value, and the barrier for holes is 0.71 eV above one group's measured value. Nitrogen moves the valence edge, and this design may miss by another amount.", "quench_ps": 14.1, "partly_crystallised": false, "strongest_bragg_peak_of_the_cations": 0.201, "barriers_ev": {"electrons": 1.806, "holes": 1.807}, "r2scan_gap_at_one_k_point_ev": 0.071, "largest_force_left_ev_angstrom": 0.075, "structure_from_learned_potential": {"lattice_angstrom": [[9.228, 5.328, 0.0], [-9.228, 5.328, 0.0], [0.0, 0.0, 46.907]], "sites_fractional": [["Si", 0.0128, 0.5071, 0.5844], ["Si", 0.1692, 0.8417, 0.5847], ["Si", 0.0018, 0.0027, 0.5824], ["Si", 0.1667, 0.3262, 0.5861], ["Si", 0.3347, 0.6801, 0.5848], ["Si", 0.3386, 0.1684, 0.5843], ["Si", 0.4905, 0.5011, 0.5866], ["Si", 0.6679, 0.8421, 0.5861], ["Si", 0.5013, 0.005, 0.5832], ["Si", 0.6701, 0.3383, 0.5857], ["Si", 0.8284, 0.6678, 0.5879], ["Si", 0.831, 0.1719, 0.5821], ["C", 0.1678, 0.6742, 0.5699], ["C", 0.3349, 0.0033, 0.5692], ["C", 0.1703, 0.1679, 0.5701], ["C", 0.3268, 0.5015, 0.5723], ["C", 0.5035, 0.8385, 0.5704], ["C", 0.5031, 0.3406, 0.5721], ["C", 0.6615, 0.669, 0.5732], ["C", 0.8344, 0.0044, 0.5704], ["C", 0.6666, 0.1724, 0.5695], ["C", 0.8392, 0.5047, 0.5727], ["C", 0.9965, 0.8329, 0.5715], ["C", 0.0037, 0.3348, 0.5713], ["Si", 0.1667, 0.6682, 0.5305], ["Si", 0.3334, 0.0003, 0.5302], ["Si", 0.1676, 0.1671, 0.5304], ["Si", 0.3317, 0.4998, 0.5315], ["Si", 0.5006, 0.8338, 0.5308], ["Si", 0.5009, 0.3351, 0.5314], ["Si", 0.6652, 0.6667, 0.532], ["Si", 0.8329, 0.0001, 0.5305], ["Si", 0.6662, 0.1678, 0.5302], ["Si", 0.8346, 0.5013, 0.5318], ["Si", 0.999, 0.8324, 0.5312], ["Si", 0.0014, 0.3338, 0.5308], ["C", 0.1667, 0.5, 0.5172], ["C", 0.3333, 0.8333, 0.5172], ["C", 0.1667, 1.0, 0.5172], ["C", 0.3333, 0.3333, 0.5172], ["C", 0.5, 0.6667, 0.5172], ["C", 0.5, 0.1667, 0.5172], ["C", 0.6667, 0.5, 0.5172], ["C", 0.8333, 0.8333, 0.5172], ["C", 0.6667, 1.0, 0.5172], ["C", 0.8333, 0.3333, 0.5172], ["C", 0.0, 0.6667, 0.5172], ["C", 0.0, 0.1667, 0.5172], ["Si", 0.1667, 0.5, 0.4769], ["Si", 0.3333, 0.8333, 0.4769], ["Si", 0.1667, 1.0, 0.4769], ["Si", 0.3333, 0.3333, 0.4769], ["Si", 0.5, 0.6667, 0.4769], ["Si", 0.5, 0.1667, 0.4769], ["Si", 0.6667, 0.5, 0.4769], ["Si", 0.8333, 0.8333, 0.4769], ["Si", 0.6667, 1.0, 0.4769], ["Si", 0.8333, 0.3333, 0.4769], ["Si", 0.0, 0.6667, 0.4769], ["Si", 0.0, 0.1667, 0.4769], ["C", 0.1667, 0.6667, 0.4634], ["C", 0.3333, 0.0, 0.4634], ["C", 0.1667, 0.1667, 0.4634], ["C", 0.3333, 0.5, 0.4634], ["C", 0.5, 0.8333, 0.4634], ["C", 0.5, 0.3333, 0.4634], ["C", 0.6667, 0.6667, 0.4634], ["C", 0.8333, 0.0, 0.4634], ["C", 0.6667, 0.1667, 0.4634], ["C", 0.8333, 0.5, 0.4634], ["C", 0.0, 0.8333, 0.4634], ["C", 0.0, 0.3333, 0.4634], ["Si", 0.1667, 0.6667, 0.4232], ["Si", 0.3333, 0.0, 0.4232], ["Si", 0.1667, 0.1667, 0.4232], ["Si", 0.3333, 0.5, 0.4232], ["Si", 0.5, 0.8333, 0.4232], ["Si", 0.5, 0.3333, 0.4232], ["Si", 0.6667, 0.6667, 0.4232], ["Si", 0.8333, 0.0, 0.4232], ["Si", 0.6667, 0.1667, 0.4232], ["Si", 0.8333, 0.5, 0.4232], ["Si", 0.0, 0.8333, 0.4232], ["Si", 0.0, 0.3333, 0.4232], ["C", 1.0, 0.5, 0.4099], ["C", 0.1667, 0.8333, 0.4099], ["C", 0.0, 0.0, 0.4099], ["C", 0.1667, 0.3333, 0.4099], ["C", 0.3333, 0.6667, 0.4099], ["C", 0.3333, 0.1667, 0.4099], ["C", 0.5, 0.5, 0.4099], ["C", 0.6667, 0.8333, 0.4099], ["C", 0.5, 1.0, 0.4099], ["C", 0.6667, 0.3333, 0.4099], ["C", 0.8333, 0.6667, 0.4099], ["C", 0.8333, 0.1667, 0.4099], ["Si", 1.0, 0.5, 0.3695], ["Si", 0.1667, 0.8333, 0.3695], ["Si", 0.0, 0.0, 0.3695], ["Si", 0.1667, 0.3333, 0.3695], ["Si", 0.3333, 0.6667, 0.3695], ["Si", 0.3333, 0.1667, 0.3695], ["Si", 0.5, 0.5, 0.3695], ["Si", 0.6667, 0.8333, 0.3695], ["Si", 0.5, 1.0, 0.3695], ["Si", 0.6667, 0.3333, 0.3695], ["Si", 0.8333, 0.6667, 0.3695], ["Si", 0.8333, 0.1667, 0.3695], ["C", 0.1667, 0.6667, 0.3561], ["C", 0.3333, 0.0, 0.3561], ["C", 0.1667, 0.1667, 0.3561], ["C", 0.3333, 0.5, 0.3561], ["C", 0.5, 0.8333, 0.3561], ["C", 0.5, 0.3333, 0.3561], ["C", 0.6667, 0.6667, 0.3561], ["C", 0.8333, 0.0, 0.3561], ["C", 0.6667, 0.1667, 0.3561], ["C", 0.8333, 0.5, 0.3561], ["C", 0.0, 0.8333, 0.3561], ["C", 0.0, 0.3333, 0.3561], ["H", 0.1667, 0.6667, 0.3333], ["H", 0.3333, 0.0, 0.3333], ["H", 0.1667, 0.1667, 0.3333], ["H", 0.3333, 0.5, 0.3333], ["H", 0.5, 0.8333, 0.3333], ["H", 0.5, 0.3333, 0.3333], ["H", 0.6667, 0.6667, 0.3333], ["H", 0.8333, 0.0, 0.3333], ["H", 0.6667, 0.1667, 0.3333], ["H", 0.8333, 0.5, 0.3333], ["H", 0.0, 0.8333, 0.3333], ["H", 0.0, 0.3333, 0.3333], ["Si", 0.0019, 0.5018, 0.0017], ["Si", 0.1657, 0.8341, 0.0002], ["Si", 0.9994, 0.9977, 0.001], ["Si", 0.1655, 0.337, 0.0011], ["Si", 0.3318, 0.6664, 0.0004], ["Si", 0.3348, 0.1742, 0.9979], ["Si", 0.5086, 0.5054, 0.9985], ["Si", 0.6679, 0.8376, 0.9992], ["Si", 0.5025, 0.0056, 0.9978], ["Si", 0.6671, 0.3309, 0.9989], ["Si", 0.8352, 0.6721, 0.0017], ["Si", 0.8313, 0.1688, 0.9987], ["C", 0.1681, 0.6686, 0.0142], ["C", 0.334, 0.0044, 0.0117], ["C", 0.1655, 0.1683, 0.0127], ["C", 0.3381, 0.5023, 0.013], ["C", 0.4987, 0.835, 0.0119], ["C", 0.5026, 0.3369, 0.0125], ["C", 0.6689, 0.6709, 0.0137], ["C", 0.8346, 0.0029, 0.0127], ["C", 0.6669, 0.1671, 0.0141], ["C", 0.8341, 0.5028, 0.0123], ["C", 0.0006, 0.8345, 0.0152], ["C", 0.9986, 0.3343, 0.0142], ["Si", 0.1672, 0.6672, 0.054], ["Si", 0.3341, 0.0015, 0.0526], ["Si", 0.1665, 0.1668, 0.0534], ["Si", 0.3349, 0.5005, 0.0535], ["Si", 0.4997, 0.8339, 0.0529], ["Si", 0.5003, 0.3336, 0.0529], ["Si", 0.6667, 0.6672, 0.0538], ["Si", 0.8334, 0.0006, 0.0533], ["Si", 0.6663, 0.1665, 0.0535], ["Si", 0.8332, 0.5002, 0.0535], ["Si", 0.9999, 0.8334, 0.0545], ["Si", 0.9992, 0.3329, 0.0539], ["C", 0.1667, 0.5, 0.067], ["C", 0.3333, 0.8333, 0.067], ["C", 0.1667, 1.0, 0.067], ["C", 0.3333, 0.3333, 0.067], ["C", 0.5, 0.6667, 0.067], ["C", 0.5, 0.1667, 0.067], ["C", 0.6667, 0.5, 0.067], ["C", 0.8333, 0.8333, 0.067], ["C", 0.6667, 1.0, 0.067], ["C", 0.8333, 0.3333, 0.067], ["C", 0.0, 0.6667, 0.067], ["C", 0.0, 0.1667, 0.067], ["Si", 0.1667, 0.5, 0.1074], ["Si", 0.3333, 0.8333, 0.1074], ["Si", 0.1667, 1.0, 0.1074], ["Si", 0.3333, 0.3333, 0.1074], ["Si", 0.5, 0.6667, 0.1074], ["Si", 0.5, 0.1667, 0.1074], ["Si", 0.6667, 0.5, 0.1074], ["Si", 0.8333, 0.8333, 0.1074], ["Si", 0.6667, 1.0, 0.1074], ["Si", 0.8333, 0.3333, 0.1074], ["Si", 0.0, 0.6667, 0.1074], ["Si", 0.0, 0.1667, 0.1074], ["C", 0.1667, 0.6667, 0.1208], ["C", 0.3333, 0.0, 0.1208], ["C", 0.1667, 0.1667, 0.1208], ["C", 0.3333, 0.5, 0.1208], ["C", 0.5, 0.8333, 0.1208], ["C", 0.5, 0.3333, 0.1208], ["C", 0.6667, 0.6667, 0.1208], ["C", 0.8333, 0.0, 0.1208], ["C", 0.6667, 0.1667, 0.1208], ["C", 0.8333, 0.5, 0.1208], ["C", 0.0, 0.8333, 0.1208], ["C", 0.0, 0.3333, 0.1208], ["Si", 0.1667, 0.6667, 0.161], ["Si", 0.3333, 0.0, 0.161], ["Si", 0.1667, 0.1667, 0.161], ["Si", 0.3333, 0.5, 0.161], ["Si", 0.5, 0.8333, 0.161], ["Si", 0.5, 0.3333, 0.161], ["Si", 0.6667, 0.6667, 0.161], ["Si", 0.8333, 0.0, 0.161], ["Si", 0.6667, 0.1667, 0.161], ["Si", 0.8333, 0.5, 0.161], ["Si", 0.0, 0.8333, 0.161], ["Si", 0.0, 0.3333, 0.161], ["C", 1.0, 0.5, 0.1743], ["C", 0.1667, 0.8333, 0.1743], ["C", 0.0, 0.0, 0.1743], ["C", 0.1667, 0.3333, 0.1743], ["C", 0.3333, 0.6667, 0.1743], ["C", 0.3333, 0.1667, 0.1743], ["C", 0.5, 0.5, 0.1743], ["C", 0.6667, 0.8333, 0.1743], ["C", 0.5, 1.0, 0.1743], ["C", 0.6667, 0.3333, 0.1743], ["C", 0.8333, 0.6667, 0.1743], ["C", 0.8333, 0.1667, 0.1743], ["Si", 1.0, 0.5, 0.2147], ["Si", 0.1667, 0.8333, 0.2147], ["Si", 0.0, 0.0, 0.2147], ["Si", 0.1667, 0.3333, 0.2147], ["Si", 0.3333, 0.6667, 0.2147], ["Si", 0.3333, 0.1667, 0.2147], ["Si", 0.5, 0.5, 0.2147], ["Si", 0.6667, 0.8333, 0.2147], ["Si", 0.5, 1.0, 0.2147], ["Si", 0.6667, 0.3333, 0.2147], ["Si", 0.8333, 0.6667, 0.2147], ["Si", 0.8333, 0.1667, 0.2147], ["C", 0.1667, 0.6667, 0.2282], ["C", 0.3333, 0.0, 0.2282], ["C", 0.1667, 0.1667, 0.2282], ["C", 0.3333, 0.5, 0.2282], ["C", 0.5, 0.8333, 0.2282], ["C", 0.5, 0.3333, 0.2282], ["C", 0.6667, 0.6667, 0.2282], ["C", 0.8333, 0.0, 0.2282], ["C", 0.6667, 0.1667, 0.2282], ["C", 0.8333, 0.5, 0.2282], ["C", 0.0, 0.8333, 0.2282], ["C", 0.0, 0.3333, 0.2282], ["H", 0.1667, 0.6667, 0.251], ["H", 0.3333, 0.0, 0.251], ["H", 0.1667, 0.1667, 0.251], ["H", 0.3333, 0.5, 0.251], ["H", 0.5, 0.8333, 0.251], ["H", 0.5, 0.3333, 0.251], ["H", 0.6667, 0.6667, 0.251], ["H", 0.8333, 0.0, 0.251], ["H", 0.6667, 0.1667, 0.251], ["H", 0.8333, 0.5, 0.251], ["H", 0.0, 0.8333, 0.251], ["H", 0.0, 0.3333, 0.251], ["O", 0.4296, 0.6647, 0.878], ["O", 0.9222, 0.0182, 0.7104], ["N", 0.5478, 0.582, 0.7701], ["O", 0.6261, 0.6136, 0.6657], ["O", 0.3242, 0.4902, 0.7217], ["O", 0.9052, 0.4033, 0.6652], ["Al", 0.3488, 0.4834, 0.76], ["O", 0.6826, 0.1181, 0.6632], ["N", 0.0068, 0.6448, 0.7529], ["O", 0.6708, 0.8314, 0.9648], ["Al", 0.3618, 0.675, 0.725], ["N", 0.0263, 0.0789, 0.7602], ["N", 0.8082, 0.661, 0.6226], ["O", 0.4461, 0.4842, 0.6211], ["O", 0.1865, 0.9566, 0.8276], ["O", 0.0224, 0.4985, 0.9662], ["N", 0.2575, 0.5122, 0.6571], ["P", 0.1981, 0.1205, 0.7546], ["O", 0.6736, 0.3203, 0.965], ["Al", 0.9569, 0.5004, 0.7268], ["N", 0.1524, 0.5057, 0.9197], ["N", 0.6762, 0.6722, 0.9071], ["O", 0.8203, 0.18, 0.6168], ["O", 0.5329, 0.2513, 0.698], ["Al", 0.2556, 0.2811, 0.943], ["O", 0.6764, 0.1892, 0.9092], ["N", 0.7439, 0.2012, 0.7687], ["Al", 0.0078, 0.1194, 0.7984], ["O", 0.507, 0.7749, 0.812], ["Al", 0.8551, 0.7724, 0.8281], ["O", 0.0067, 0.0145, 0.6171], ["Al", 0.4845, 0.5357, 0.6941], ["O", 0.5059, 0.9571, 0.767], ["N", 0.4778, 0.3346, 0.8121], ["Al", 0.077, 0.0251, 0.8439], ["P", 0.0707, 0.1291, 0.6418], ["O", 0.6008, 0.4985, 0.7162], ["N", 0.6633, 0.6348, 0.8355], ["O", 0.9557, 0.2341, 0.9052], ["O", 0.8207, 0.17, 0.9644], ["Al", 0.7548, 0.0265, 0.6416], ["O", 0.7609, 0.5337, 0.783], ["O", 0.3365, 0.6511, 0.7625], ["N", 0.1764, 0.287, 0.6243], ["O", 0.2974, 0.6394, 0.9647], ["O", 0.2763, 0.7766, 0.7179], ["P", 0.3188, 0.4123, 0.6449], ["N", 0.1665, 0.3593, 0.9645], ["Al", 0.8649, 0.8092, 0.8964], ["Al", 0.5234, 0.6256, 0.808], ["Al", 0.7745, 0.2814, 0.6417], ["N", 0.1366, 0.8176, 0.9647], ["O", 0.5005, 0.016, 0.6173], ["Al", 0.4048, 0.7985, 0.7873], ["O", 0.8437, 0.6999, 0.9647], ["N", 0.9843, 0.7385, 0.8034], ["P", 0.6537, 0.0509, 0.7527], ["N", 0.1968, 0.9687, 0.7682], ["Al", 0.6701, 0.1698, 0.9479], ["O", 0.0696, 0.1299, 0.8721], ["Al", 0.2962, 0.5156, 0.894], ["Al", 0.5765, 0.648, 0.8704], ["P", 0.2009, 0.6014, 0.6387], ["Al", 0.5513, 0.0928, 0.6891], ["P", 0.0039, 0.1174, 0.9013], ["O", 0.9195, 0.9584, 0.8186], ["N", 0.0841, 0.8488, 0.7042], ["Al", 0.5744, 0.4243, 0.778], ["O", 0.5183, 0.0203, 0.9636], ["P", 0.0246, 0.4023, 0.8963], ["O", 0.3332, 0.4656, 0.8064], ["Al", 0.2243, 0.8368, 0.6855], ["P", 0.9736, 0.5582, 0.6778], ["P", 0.1583, 0.8745, 0.7998], ["P", 0.9044, 0.3168, 0.7751], ["Al", 0.1409, 0.8201, 0.7378], ["O", 0.1327, 0.4259, 0.8723], ["N", 0.3693, 0.0149, 0.6729], ["O", 0.6825, 0.3375, 0.6201], ["N", 0.1454, 0.086, 0.6653], ["P", 0.7794, 0.6785, 0.6542], ["O", 0.6653, 0.329, 0.8631], ["O", 0.3611, 0.4186, 0.9177], ["O", 0.9767, 0.2627, 0.7958], ["N", 0.7323, 0.9497, 0.7534], ["P", 0.8851, 0.9698, 0.7412], ["O", 0.1847, 0.867, 0.6185], ["Al", 0.584, 0.4191, 0.8445], ["O", 0.9917, 0.8204, 0.9215], ["O", 0.663, 0.4076, 0.9129], ["P", 0.9239, 0.5987, 0.782], ["O", 0.6177, 0.066, 0.7213], ["O", 0.7703, 0.3987, 0.7205], ["O", 0.9309, 0.4581, 0.7933], ["O", 0.2494, 0.1404, 0.7238], ["O", 0.9977, 0.9665, 0.9656], ["O", 0.8594, 0.835, 0.6649], ["O", 0.8508, 0.5984, 0.6731], ["O", 0.9936, 0.3812, 0.7473], ["P", 0.3147, 0.3064, 0.8059], ["O", 0.5395, 0.5286, 0.9635], ["Al", 0.0031, 0.9416, 0.6878], ["O", 0.4931, 0.4476, 0.8724], ["Al", 0.3206, 0.1742, 0.6844], ["N", 0.3288, 0.7096, 0.6195], ["O", 0.2482, 0.8009, 0.7976], ["O", 0.6807, 0.8747, 0.6202], ["O", 0.3486, 0.1613, 0.6183], ["N", 0.1317, 0.6666, 0.6626], ["Al", 0.6718, 0.6924, 0.9468], ["Al", 0.5426, 0.4672, 0.9088], ["Al", 0.3476, 0.0092, 0.6335], ["O", 0.5497, 0.3023, 0.7504], ["O", 0.5429, 0.7209, 0.7137], ["O", 0.9425, 0.8366, 0.862], ["N", 0.8982, 0.4316, 0.892], ["O", 0.1199, 0.1442, 0.9227], ["N", 0.2917, 0.2818, 0.7701], ["N", 0.1729, 0.1885, 0.8202], ["Al", 0.6476, 0.7342, 0.745], ["O", 0.3304, 0.2019, 0.964], ["N", 0.3739, 0.3621, 0.6715], ["P", 0.0104, 0.8334, 0.9534], ["O", 0.8401, 0.8062, 0.7434], ["P", 0.6156, 0.366, 0.7216], ["P", 0.7258, 0.3352, 0.8938], ["P", 0.1581, 0.4986, 0.9536], ["O", 0.0548, 0.5032, 0.6187], ["O", 0.9333, 0.1171, 0.6554], ["O", 0.8659, 0.9731, 0.9048]]}, "structure_after_r2scan": {"lattice_angstrom": [[9.228, 5.328, 0.0], [-9.228, 5.328, 0.0], [0.0, 0.0, 46.907]], "sites_fractional": [["Si", 0.0084, 0.5005, 0.5835], ["Si", 0.1677, 0.8367, 0.584], ["Si", 0.0008, 0.9988, 0.5821], ["Si", 0.1641, 0.3211, 0.5854], ["Si", 0.3348, 0.6734, 0.5839], ["Si", 0.3369, 0.1633, 0.584], ["Si", 0.4927, 0.4956, 0.5853], ["Si", 0.6676, 0.8373, 0.5858], ["Si", 0.5001, 0.0008, 0.5829], ["Si", 0.6679, 0.333, 0.5853], ["Si", 0.8277, 0.6631, 0.5877], ["Si", 0.8289, 0.1666, 0.5818], ["C", 0.1666, 0.6692, 0.5702], ["C", 0.3335, 0.9989, 0.5691], ["C", 0.1693, 0.1639, 0.5702], ["C", 0.3272, 0.4973, 0.5725], ["C", 0.5022, 0.8339, 0.5706], ["C", 0.5015, 0.3351, 0.5717], ["C", 0.6616, 0.6651, 0.573], ["C", 0.8337, 0.0006, 0.5705], ["C", 0.6652, 0.1678, 0.5695], ["C", 0.8375, 0.5004, 0.5726], ["C", 0.9959, 0.8293, 0.5717], ["C", 0.0017, 0.3302, 0.5713], ["Si", 0.1669, 0.6676, 0.5302], ["Si", 0.3332, 0.9999, 0.53], ["Si", 0.1674, 0.1665, 0.5303], ["Si", 0.3318, 0.4993, 0.5311], ["Si", 0.5005, 0.8332, 0.5306], ["Si", 0.5008, 0.3337, 0.5311], ["Si", 0.6654, 0.6663, 0.5317], ["Si", 0.8327, 0.9995, 0.5304], ["Si", 0.6658, 0.167, 0.53], ["Si", 0.8343, 0.5004, 0.5315], ["Si", 0.999, 0.8319, 0.5311], ["Si", 0.0008, 0.3327, 0.5305], ["C", 0.1667, 0.5, 0.5172], ["C", 0.3333, 0.8333, 0.5172], ["C", 0.1667, 1.0, 0.5172], ["C", 0.3333, 0.3333, 0.5172], ["C", 0.5, 0.6667, 0.5172], ["C", 0.5, 0.1667, 0.5172], ["C", 0.6667, 0.5, 0.5172], ["C", 0.8333, 0.8333, 0.5172], ["C", 0.6667, 1.0, 0.5172], ["C", 0.8333, 0.3333, 0.5172], ["C", 0.0, 0.6667, 0.5172], ["C", 0.0, 0.1667, 0.5172], ["Si", 0.1667, 0.5, 0.4769], ["Si", 0.3333, 0.8333, 0.4769], ["Si", 0.1667, 1.0, 0.4769], ["Si", 0.3333, 0.3333, 0.4769], ["Si", 0.5, 0.6667, 0.4769], ["Si", 0.5, 0.1667, 0.4769], ["Si", 0.6667, 0.5, 0.4769], ["Si", 0.8333, 0.8333, 0.4769], ["Si", 0.6667, 1.0, 0.4769], ["Si", 0.8333, 0.3333, 0.4769], ["Si", 0.0, 0.6667, 0.4769], ["Si", 0.0, 0.1667, 0.4769], ["C", 0.1667, 0.6667, 0.4634], ["C", 0.3333, 0.0, 0.4634], ["C", 0.1667, 0.1667, 0.4634], ["C", 0.3333, 0.5, 0.4634], ["C", 0.5, 0.8333, 0.4634], ["C", 0.5, 0.3333, 0.4634], ["C", 0.6667, 0.6667, 0.4634], ["C", 0.8333, 0.0, 0.4634], ["C", 0.6667, 0.1667, 0.4634], ["C", 0.8333, 0.5, 0.4634], ["C", 0.0, 0.8333, 0.4634], ["C", 0.0, 0.3333, 0.4634], ["Si", 0.1667, 0.6667, 0.4232], ["Si", 0.3333, 0.0, 0.4232], ["Si", 0.1667, 0.1667, 0.4232], ["Si", 0.3333, 0.5, 0.4232], ["Si", 0.5, 0.8333, 0.4232], ["Si", 0.5, 0.3333, 0.4232], ["Si", 0.6667, 0.6667, 0.4232], ["Si", 0.8333, 0.0, 0.4232], ["Si", 0.6667, 0.1667, 0.4232], ["Si", 0.8333, 0.5, 0.4232], ["Si", 0.0, 0.8333, 0.4232], ["Si", 0.0, 0.3333, 0.4232], ["C", 1.0, 0.5, 0.4099], ["C", 0.1667, 0.8333, 0.4099], ["C", 0.0, 0.0, 0.4099], ["C", 0.1667, 0.3333, 0.4099], ["C", 0.3333, 0.6667, 0.4099], ["C", 0.3333, 0.1667, 0.4099], ["C", 0.5, 0.5, 0.4099], ["C", 0.6667, 0.8333, 0.4099], ["C", 0.5, 1.0, 0.4099], ["C", 0.6667, 0.3333, 0.4099], ["C", 0.8333, 0.6667, 0.4099], ["C", 0.8333, 0.1667, 0.4099], ["Si", 1.0, 0.5, 0.3695], ["Si", 0.1667, 0.8333, 0.3695], ["Si", 0.0, 0.0, 0.3695], ["Si", 0.1667, 0.3333, 0.3695], ["Si", 0.3333, 0.6667, 0.3695], ["Si", 0.3333, 0.1667, 0.3695], ["Si", 0.5, 0.5, 0.3695], ["Si", 0.6667, 0.8333, 0.3695], ["Si", 0.5, 1.0, 0.3695], ["Si", 0.6667, 0.3333, 0.3695], ["Si", 0.8333, 0.6667, 0.3695], ["Si", 0.8333, 0.1667, 0.3695], ["C", 0.1667, 0.6667, 0.3561], ["C", 0.3333, 0.0, 0.3561], ["C", 0.1667, 0.1667, 0.3561], ["C", 0.3333, 0.5, 0.3561], ["C", 0.5, 0.8333, 0.3561], ["C", 0.5, 0.3333, 0.3561], ["C", 0.6667, 0.6667, 0.3561], ["C", 0.8333, 0.0, 0.3561], ["C", 0.6667, 0.1667, 0.3561], ["C", 0.8333, 0.5, 0.3561], ["C", 0.0, 0.8333, 0.3561], ["C", 0.0, 0.3333, 0.3561], ["H", 0.1667, 0.6667, 0.3333], ["H", 0.3333, 0.0, 0.3333], ["H", 0.1667, 0.1667, 0.3333], ["H", 0.3333, 0.5, 0.3333], ["H", 0.5, 0.8333, 0.3333], ["H", 0.5, 0.3333, 0.3333], ["H", 0.6667, 0.6667, 0.3333], ["H", 0.8333, 0.0, 0.3333], ["H", 0.6667, 0.1667, 0.3333], ["H", 0.8333, 0.5, 0.3333], ["H", 0.0, 0.8333, 0.3333], ["H", 0.0, 0.3333, 0.3333], ["Si", 0.0011, 0.4995, 0.0015], ["Si", 0.165, 0.8321, 0.0002], ["Si", 0.9988, 0.9957, 0.0009], ["Si", 0.1649, 0.3344, 0.0012], ["Si", 0.3304, 0.6638, 0.0003], ["Si", 0.3341, 0.1718, 0.9981], ["Si", 0.5073, 0.5029, 0.9986], ["Si", 0.6666, 0.835, 0.999], ["Si", 0.5013, 0.003, 0.998], ["Si", 0.6662, 0.3289, 0.9989], ["Si", 0.8342, 0.6696, 0.0019], ["Si", 0.831, 0.1668, 0.9989], ["C", 0.1672, 0.6666, 0.0141], ["C", 0.3331, 0.0023, 0.0117], ["C", 0.1646, 0.1659, 0.0128], ["C", 0.3372, 0.5003, 0.013], ["C", 0.4976, 0.8325, 0.0118], ["C", 0.5017, 0.3347, 0.0126], ["C", 0.6679, 0.6688, 0.0137], ["C", 0.8336, 0.0004, 0.0125], ["C", 0.666, 0.165, 0.0142], ["C", 0.8334, 0.5006, 0.0121], ["C", 0.9995, 0.8325, 0.0153], ["C", 0.9979, 0.3322, 0.0141], ["Si", 0.1672, 0.667, 0.0539], ["Si", 0.334, 0.0011, 0.0527], ["Si", 0.1663, 0.1664, 0.0534], ["Si", 0.3349, 0.5004, 0.0534], ["Si", 0.4995, 0.8334, 0.0529], ["Si", 0.5004, 0.3334, 0.053], ["Si", 0.6668, 0.6671, 0.0537], ["Si", 0.8333, 0.0003, 0.0532], ["Si", 0.6664, 0.1663, 0.0535], ["Si", 0.8332, 0.4999, 0.0534], ["Si", 0.9999, 0.8333, 0.0545], ["Si", 0.9991, 0.3326, 0.0539], ["C", 0.1667, 0.5, 0.067], ["C", 0.3333, 0.8333, 0.067], ["C", 0.1667, 1.0, 0.067], ["C", 0.3333, 0.3333, 0.067], ["C", 0.5, 0.6667, 0.067], ["C", 0.5, 0.1667, 0.067], ["C", 0.6667, 0.5, 0.067], ["C", 0.8333, 0.8333, 0.067], ["C", 0.6667, 1.0, 0.067], ["C", 0.8333, 0.3333, 0.067], ["C", 0.0, 0.6667, 0.067], ["C", 0.0, 0.1667, 0.067], ["Si", 0.1667, 0.5, 0.1074], ["Si", 0.3333, 0.8333, 0.1074], ["Si", 0.1667, 1.0, 0.1074], ["Si", 0.3333, 0.3333, 0.1074], ["Si", 0.5, 0.6667, 0.1074], ["Si", 0.5, 0.1667, 0.1074], ["Si", 0.6667, 0.5, 0.1074], ["Si", 0.8333, 0.8333, 0.1074], ["Si", 0.6667, 1.0, 0.1074], ["Si", 0.8333, 0.3333, 0.1074], ["Si", 0.0, 0.6667, 0.1074], ["Si", 0.0, 0.1667, 0.1074], ["C", 0.1667, 0.6667, 0.1208], ["C", 0.3333, 0.0, 0.1208], ["C", 0.1667, 0.1667, 0.1208], ["C", 0.3333, 0.5, 0.1208], ["C", 0.5, 0.8333, 0.1208], ["C", 0.5, 0.3333, 0.1208], ["C", 0.6667, 0.6667, 0.1208], ["C", 0.8333, 0.0, 0.1208], ["C", 0.6667, 0.1667, 0.1208], ["C", 0.8333, 0.5, 0.1208], ["C", 0.0, 0.8333, 0.1208], ["C", 0.0, 0.3333, 0.1208], ["Si", 0.1667, 0.6667, 0.161], ["Si", 0.3333, 0.0, 0.161], ["Si", 0.1667, 0.1667, 0.161], ["Si", 0.3333, 0.5, 0.161], ["Si", 0.5, 0.8333, 0.161], ["Si", 0.5, 0.3333, 0.161], ["Si", 0.6667, 0.6667, 0.161], ["Si", 0.8333, 0.0, 0.161], ["Si", 0.6667, 0.1667, 0.161], ["Si", 0.8333, 0.5, 0.161], ["Si", 0.0, 0.8333, 0.161], ["Si", 0.0, 0.3333, 0.161], ["C", 1.0, 0.5, 0.1743], ["C", 0.1667, 0.8333, 0.1743], ["C", 0.0, 0.0, 0.1743], ["C", 0.1667, 0.3333, 0.1743], ["C", 0.3333, 0.6667, 0.1743], ["C", 0.3333, 0.1667, 0.1743], ["C", 0.5, 0.5, 0.1743], ["C", 0.6667, 0.8333, 0.1743], ["C", 0.5, 1.0, 0.1743], ["C", 0.6667, 0.3333, 0.1743], ["C", 0.8333, 0.6667, 0.1743], ["C", 0.8333, 0.1667, 0.1743], ["Si", 1.0, 0.5, 0.2147], ["Si", 0.1667, 0.8333, 0.2147], ["Si", 0.0, 0.0, 0.2147], ["Si", 0.1667, 0.3333, 0.2147], ["Si", 0.3333, 0.6667, 0.2147], ["Si", 0.3333, 0.1667, 0.2147], ["Si", 0.5, 0.5, 0.2147], ["Si", 0.6667, 0.8333, 0.2147], ["Si", 0.5, 1.0, 0.2147], ["Si", 0.6667, 0.3333, 0.2147], ["Si", 0.8333, 0.6667, 0.2147], ["Si", 0.8333, 0.1667, 0.2147], ["C", 0.1667, 0.6667, 0.2282], ["C", 0.3333, 0.0, 0.2282], ["C", 0.1667, 0.1667, 0.2282], ["C", 0.3333, 0.5, 0.2282], ["C", 0.5, 0.8333, 0.2282], ["C", 0.5, 0.3333, 0.2282], ["C", 0.6667, 0.6667, 0.2282], ["C", 0.8333, 0.0, 0.2282], ["C", 0.6667, 0.1667, 0.2282], ["C", 0.8333, 0.5, 0.2282], ["C", 0.0, 0.8333, 0.2282], ["C", 0.0, 0.3333, 0.2282], ["H", 0.1667, 0.6667, 0.251], ["H", 0.3333, 0.0, 0.251], ["H", 0.1667, 0.1667, 0.251], ["H", 0.3333, 0.5, 0.251], ["H", 0.5, 0.8333, 0.251], ["H", 0.5, 0.3333, 0.251], ["H", 0.6667, 0.6667, 0.251], ["H", 0.8333, 0.0, 0.251], ["H", 0.6667, 0.1667, 0.251], ["H", 0.8333, 0.5, 0.251], ["H", 0.0, 0.8333, 0.251], ["H", 0.0, 0.3333, 0.251], ["O", 0.4281, 0.6523, 0.8767], ["O", 0.919, 0.0043, 0.7103], ["N", 0.5438, 0.5648, 0.7695], ["O", 0.621, 0.6016, 0.6653], ["O", 0.321, 0.4753, 0.7215], ["O", 0.8959, 0.389, 0.6638], ["Al", 0.3427, 0.466, 0.7603], ["O", 0.6764, 0.1051, 0.6629], ["N", 0.0005, 0.6248, 0.7523], ["O", 0.6677, 0.8259, 0.9646], ["Al", 0.3566, 0.6591, 0.7252], ["N", 0.0225, 0.06, 0.76], ["N", 0.807, 0.6501, 0.6227], ["O", 0.449, 0.4698, 0.6203], ["O", 0.1801, 0.9384, 0.8272], ["O", 0.0221, 0.4945, 0.966], ["N", 0.2815, 0.5252, 0.6529], ["P", 0.1935, 0.1014, 0.7544], ["O", 0.6706, 0.3155, 0.965], ["Al", 0.9475, 0.4775, 0.7269], ["N", 0.1508, 0.4981, 0.9194], ["N", 0.6732, 0.6631, 0.907], ["O", 0.8171, 0.1719, 0.6168], ["O", 0.5228, 0.2349, 0.6974], ["Al", 0.2533, 0.2751, 0.943], ["O", 0.6741, 0.1798, 0.9096], ["N", 0.7353, 0.185, 0.7686], ["Al", 0.0031, 0.1003, 0.7982], ["O", 0.5045, 0.7575, 0.8113], ["Al", 0.8515, 0.7549, 0.8281], ["O", 0.0072, 0.0084, 0.6171], ["Al", 0.4838, 0.5267, 0.6943], ["O", 0.5001, 0.9383, 0.7666], ["N", 0.4738, 0.3202, 0.812], ["Al", 0.0722, 0.0084, 0.8438], ["P", 0.068, 0.1207, 0.642], ["O", 0.5978, 0.4831, 0.7153], ["N", 0.6596, 0.6175, 0.8349], ["O", 0.9556, 0.2259, 0.9044], ["O", 0.8195, 0.1671, 0.9646], ["Al", 0.7532, 0.0182, 0.6413], ["O", 0.7565, 0.5119, 0.7826], ["O", 0.3302, 0.6337, 0.7624], ["N", 0.1733, 0.2815, 0.6248], ["O", 0.2956, 0.6342, 0.9645], ["O", 0.2711, 0.7596, 0.7174], ["P", 0.3225, 0.4023, 0.6427], ["N", 0.1651, 0.3544, 0.9644], ["Al", 0.8618, 0.7999, 0.8965], ["Al", 0.5201, 0.6082, 0.8075], ["Al", 0.762, 0.2664, 0.641], ["N", 0.1344, 0.8137, 0.9649], ["O", 0.4976, 0.0069, 0.6171], ["Al", 0.4002, 0.7813, 0.7873], ["O", 0.8423, 0.6974, 0.9647], ["N", 0.9797, 0.7185, 0.8033], ["P", 0.6475, 0.0347, 0.7525], ["N", 0.1907, 0.9488, 0.7678], ["Al", 0.668, 0.1649, 0.9483], ["O", 0.0673, 0.1175, 0.8714], ["Al", 0.2942, 0.5076, 0.8936], ["Al", 0.5747, 0.6351, 0.8699], ["P", 0.1857, 0.5898, 0.6384], ["Al", 0.5449, 0.0767, 0.6889], ["P", 0.0034, 0.109, 0.9007], ["O", 0.915, 0.9399, 0.8181], ["N", 0.0795, 0.8347, 0.7039], ["Al", 0.5704, 0.4077, 0.7779], ["O", 0.5163, 0.0161, 0.9639], ["P", 0.0231, 0.3944, 0.8959], ["O", 0.3276, 0.4476, 0.8048], ["Al", 0.2199, 0.8225, 0.6856], ["P", 0.9611, 0.5391, 0.6782], ["P", 0.1533, 0.8558, 0.7996], ["P", 0.8976, 0.2971, 0.775], ["Al", 0.1331, 0.8009, 0.7376], ["O", 0.131, 0.4191, 0.8719], ["N", 0.3631, 0.9997, 0.6726], ["O", 0.6743, 0.3276, 0.6198], ["N", 0.1423, 0.077, 0.6656], ["P", 0.7752, 0.6671, 0.6539], ["O", 0.662, 0.3141, 0.8631], ["O", 0.3592, 0.4116, 0.9175], ["O", 0.9669, 0.2397, 0.7955], ["N", 0.7281, 0.9351, 0.7529], ["P", 0.8802, 0.9536, 0.7409], ["O", 0.1871, 0.8515, 0.6184], ["Al", 0.581, 0.4036, 0.8445], ["O", 0.99, 0.8159, 0.9216], ["O", 0.6599, 0.3973, 0.9126], ["P", 0.9195, 0.5793, 0.7818], ["O", 0.6107, 0.0501, 0.721], ["O", 0.7619, 0.3767, 0.7197], ["O", 0.9279, 0.4394, 0.7931], ["O", 0.2454, 0.1231, 0.7235], ["O", 0.998, 0.9638, 0.9655], ["O", 0.8548, 0.8231, 0.6649], ["O", 0.8441, 0.5862, 0.6736], ["O", 0.9862, 0.359, 0.7471], ["P", 0.3101, 0.2888, 0.8053], ["O", 0.5379, 0.5242, 0.9637], ["Al", 0.9993, 0.929, 0.6876], ["O", 0.4931, 0.436, 0.8724], ["Al", 0.3155, 0.1597, 0.685], ["N", 0.3226, 0.6999, 0.6203], ["O", 0.2445, 0.7838, 0.7978], ["O", 0.6773, 0.8653, 0.6202], ["O", 0.3421, 0.1508, 0.6182], ["N", 0.1228, 0.6484, 0.6633], ["Al", 0.6688, 0.6865, 0.9468], ["Al", 0.5407, 0.4583, 0.9089], ["Al", 0.3456, 0.0007, 0.6331], ["O", 0.5428, 0.2864, 0.7499], ["O", 0.5383, 0.707, 0.7137], ["O", 0.9381, 0.8225, 0.8621], ["N", 0.8956, 0.4225, 0.892], ["O", 0.12, 0.1385, 0.9221], ["N", 0.2877, 0.2627, 0.7696], ["N", 0.1691, 0.1709, 0.8197], ["Al", 0.6432, 0.7189, 0.7451], ["O", 0.328, 0.1973, 0.9642], ["N", 0.3663, 0.3542, 0.6713], ["P", 0.0088, 0.8297, 0.9535], ["O", 0.8345, 0.7897, 0.7428], ["P", 0.6089, 0.3493, 0.7211], ["P", 0.7232, 0.3244, 0.8939], ["P", 0.1569, 0.4934, 0.9533], ["O", 0.0509, 0.494, 0.6185], ["O", 0.9308, 0.1082, 0.6554], ["O", 0.8648, 0.9653, 0.9044]]}, "definitions": "The barrier for holes is the channel's valence edge less the insulator's, and that for electrons is the insulator's conduction edge less the channel's. By our own rule, the glass's valence edge passes over one filled level for every 20 anions, which in oxides usually puts it 0.2 to 0.7 eV under the highest, and with nitrogen can put it further. Its conduction edge passes over up to as many empty levels that are spread over fewer than ten atoms.", "run_times": ["r²SCAN and HSE06 on the channel's crystal (8 atoms): 8 s on 16 vCPUs (Intel Xeon).", "melt, quench and vibrations of the glass with PET-MAD, 6 runs (119 atoms): 1,850 to 2,402 s each on 4 vCPUs (AMD EPYC).", "r²SCAN relaxation of the glass in the DFT code, with no result: 1,349 s on 16 vCPUs (Intel Xeon).", "r²SCAN relaxation of the glass in the DFT code, 5 runs (119 atoms): 199 to 255 s each on 16 vCPUs (AMD EPYC, Intel Xeon).", "levels of the glass in the DFT code, once with HSE06 and twice with dielectric-dependent PBE0, 5 runs (119 atoms): 127 to 495 s each on 16 vCPUs (AMD EPYC, Intel Xeon).", "melt and quench of the insulator on the channel with PET-MAD, 10 runs (298 atoms): 1,329 to 3,364 s each on 16 vCPUs (AMD EPYC).", "r²SCAN relaxation of the stack in the DFT code, 10 runs (394 atoms): 224 to 762 s each on 16 vCPUs (AMD EPYC, Intel Xeon)."]}